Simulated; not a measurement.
{"formula": "V4Ni2N", "space_group": "Fd-3m", "property": "relaxed structure and formation energy", "method": {"name": "r²SCAN", "program": "dft", "known_error": "On magnetic metals in our tests, it missed measured formation enthalpies by 0.08 eV per atom and volumes by 2% on average. Its competing phases and elements may have used one too. Put on one zero, their energies agreed within 0.13 meV per atom in nine of ten, but about one magnetic run in fifty ended in another state."}, "notes": ["A learned potential took the relaxation's first steps, and DFT finished it. No distortion of lower symmetry was looked for, except any that an order of spins or orbitals brings, so the crystal may be unstable against one.", "The hull is built from a list of measured and predicted phases of these elements, in the same method. Most of those were relaxed by a learned potential and then loosely by DFT, which in a few left the potential's cell as it was.", "In our tests the cohesive energies of 22 transition metals missed by 0.4 eV per atom on average, and a compound carries its elements' errors in proportion.", "The states at the Fermi level are averaged over about 0.1 eV.", "A label such as V1 counts that element's sites, in the structure's order.", "The formation energy is relative to bcc V, ferromagnetic fcc Ni and N₂ molecules.", "Our list of phases has no other structure of this formula, so none was compared."], "caution": "Some of these results are doubtful; see the notes after them.", "structure": {"origin_choice": 2, "cell": {"a": 10.782}, "sites": [["V", "16c", 0, 0, 0], ["V", "48f", 0.4435, 0.125, 0.125], ["Ni", "32e", 0.2067, 0.2067, 0.2067], ["N", "16d", 0.5, 0.5, 0.5]], "relaxed_in": "r²SCAN", "before_relaxation": {"source": "a calculated one from the Materials Project", "space_group": "Fd-3m", "origin_choice": 2, "cell": {"a": 10.786}, "sites": [["V", "16c", 0, 0, 0], ["V", "48f", 0.4441, 0.125, 0.125], ["Ni", "32e", 0.2064, 0.2064, 0.2064], ["N", "16d", 0.5, 0.5, 0.5]]}}, "values": {"formation_energy_eV_per_atom": -0.619, "energy_above_hull_meV_per_atom": 0, "cohesive_energy_eV_per_atom": 5.3, "band_gap_eV": 0.0, "states_at_fermi_level_per_eV_per_atom": 0.63, "unenhanced_sommerfeld_coefficient_mJ_per_K2_per_mol_of_atoms": 1.48, "density_g_per_cm3": 7.1, "volume_Å3_per_atom": 11.19, "magnetic_order": "antiferromagnetic", "kind_of_order_is_decided_in_this_method": true, "net_moment_μB_per_formula_unit": 0.0, "dimensions_of_bonding": 3, "is_polar": false, "nearest_neighbours_Å": {"V–N": 2.0, "V–Ni": 2.32}, "neighbours": {"V1": "6 Ni at 2.32 Å and 6 V at 2.83 Å [icosahedron]", "V2": "2 N at 2.00 Å (145° apart), 4 Ni (2 at 2.57 and 2 at 2.84 Å) and 10 V (4 at 2.77, 2 at 2.83 and 4 at 2.89 Å)", "Ni": "9 V (3 at 2.32, 3 at 2.57 and 3 at 2.84 Å) and 3 Ni at 2.49 Å", "N": "6 V at 2.00 Å [NV₆ octahedron]"}, "lowest_mixture_of_other_formulas": [{"formula": "V2N", "space_group": "P-31m", "share_of_atoms": 0.429, "formation_energy_eV_per_atom": -1.094, "structure_is_from": "the Materials Project"}, {"formula": "V3Ni2", "space_group": "P2/m", "share_of_atoms": 0.357, "formation_energy_eV_per_atom": -0.192, "structure_is_from": "the Materials Project"}, {"formula": "VNi2", "space_group": "Immm", "share_of_atoms": 0.214, "formation_energy_eV_per_atom": -0.226, "structure_is_from": "the Materials Project"}], "energy_above_that_mixture_meV_per_atom": -33}, "notes_on_the_results": {"notes": ["The relaxed crystal is itself among the listed phases, one from the Materials Project, and the Materials Project or the COD lists a sample in its space group.", "DFT often gives a metal weak moments that the real one lacks, so this one's may not be real.", "In its magnetic order, a distortion shifts atoms by up to 0.05 Å, which is averaged out in the structure that is given."]}, "run_times": {"relaxation_and_ground_state": ["The learned potential PET-OMat, first guess at the structure, which DFT may not use (28 atoms): 11 s on 4 vCPUs (AMD EPYC).", "r²SCAN single point, 4 runs (28 atoms): from 16 s (5×5×5 k-mesh, light settings) to 69 s (3×3×3 k-mesh, spin-polarised) on 4 vCPUs (AMD EPYC), summing to 2.1 min.", "r²SCAN single point, 14 runs: from 8 s (28 atoms, 5×5×5 k-mesh, spin-polarised, light settings) to 4.1 min (56 atoms, 216 k-points, spin-polarised) on 16 vCPUs (AMD EPYC), summing to 12 min.", "r²SCAN relaxation, 3 runs: from 15 s (28 atoms, 5×5×5 k-mesh, 5 steps) to 4.7 min (56 atoms, 64 k-points, spin-polarised, 11 steps) on 16 vCPUs (AMD EPYC), summing to 6.3 min.", "r²SCAN single point (56 atoms, 64 k-points, spin-polarised, light settings): 3.9 min on 16 vCPUs (AMD EPYC).", "r²SCAN single point with band energies (56 atoms, 216 k-points, bands at 74 k-points, spin-polarised): 7.1 min on 16 vCPUs (AMD EPYC).", "Together these used 8.1 vCPU-hours."]}}